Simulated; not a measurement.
{"formula": "Bi5CuS8", "space_group": "C2", "property": "a calculation that gave no result", "of": {"calculation": "an absorption spectrum with spin–orbit coupling", "settings": {"gap": "HSE06", "wavelength": 589, "thickness": 500}}, "method": {"name": "an absorption spectrum with spin–orbit coupling, for the crystal as relaxed in r²SCAN", "program": "dft"}, "notes": ["The remaining notes are on the crystal's structure and ground state.", "The ground state's two gaps alone don't show whether spin–orbit coupling has inverted the bands.", "r²SCAN puts Cu's and Ag's filled d levels too high, so such a compound's gap is typically 0.6 to 1.1 eV too narrow, and can close.", "With spin–orbit coupling a gap in r²SCAN is usually too narrow, unless the bands are inverted, so it needn't be nearer the real one than the gap without."], "structure": {"cell": {"a": 13.155, "b": 4.054, "c": 14.283, "beta": 114.47}, "sites": [["Bi", "2a", 0, 0, 0], ["Bi", "4c", 0.1561, 0.5033, 0.8447], ["Bi", "4c", 0.2154, 0.5461, 0.3655], ["Cu", "2b", 0, 0.7221, 0.5], ["S", "4c", 0.0061, 0.9959, 0.8052], ["S", "4c", 0.1259, 1.0018, 0.4523], ["S", "4c", 0.1424, 0.5185, 0.6531], ["S", "4c", 0.1631, 0.4933, 0.0681]], "relaxed_in": "r²SCAN", "starting_structure": "a calculated one from the Materials Project"}, "ground_state": {"method": "r²SCAN", "program": "dft", "energy_above_hull_meV_per_atom": 11, "magnetic_order": "none"}, "notes_on_the_results": {"notes": ["With spin–orbit coupling r²SCAN's bands have no gap, against 0.27 eV without it, and a metal's spectrum with the coupling hasn't been set up here."]}, "run_times": {"this_calculation": ["r²SCAN+SOC single point with band energies (14 atoms, 54 k-points, with a search for the band edges over many further k-points): 36 s on 16 vCPUs (AMD EPYC)."]}}